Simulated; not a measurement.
{"formula": "V4SiAs2", "space_group": "I4/mcm", "property": "relaxed structure and formation energy", "method": {"name": "r²SCAN", "program": "dft", "known_error": "On magnetic metals in our tests, it missed measured formation enthalpies by 0.08 eV per atom and volumes by 2% on average. Its competing phases and elements may have used any of our builds. Put on one zero, their energies agreed within 0.13 meV per atom in nine of ten, but about one magnetic run in fifty ended in another state."}, "notes": ["A learned potential took the relaxation's first steps, and DFT finished it. No distortion of lower symmetry was looked for, except any that an order of spins or orbitals brings, so the crystal may be unstable against one.", "The hull is built from a list of measured and predicted phases of these elements, in the same method. Most of those were relaxed by a learned potential and then loosely by DFT, which in a few left the potential's cell as it was.", "In our tests the cohesive energies of 22 transition metals missed by 0.4 eV per atom on average, and a compound carries its elements' errors in proportion.", "The states at the Fermi level are averaged over about 0.1 eV.", "The formation energy is relative to bcc V, diamond Si and black As (not its usual form).", "Our list of phases has no other structure of this formula, so none was compared.", "r²SCAN can give a metal moments that are too large, or that the real one lacks, and can choose the wrong order."], "structure": {"cell": {"a": 9.477, "c": 4.589}, "sites": [["V", "16k", 0.0829, 0.2158, 0], ["Si", "4a", 0, 0, 0.25], ["As", "8h", 0.1505, 0.6505, 0]], "relaxed_in": "r²SCAN", "before_relaxation": {"source": "a guess, made by putting other elements into another crystal's structure, and relaxing or resizing it with learned potentials", "space_group": "I4/mcm", "cell": {"a": 9.426, "c": 4.558}, "sites": [["V", "16k", 0.0826, 0.2165, 0], ["Si", "4a", 0, 0, 0.25], ["As", "8h", 0.1506, 0.6506, 0]]}}, "values": {"formation_energy_eV_per_atom": -0.59, "energy_above_hull_meV_per_atom": 45, "cohesive_energy_eV_per_atom": 4.75, "band_gap_eV": 0.0, "states_at_fermi_level_per_eV_per_atom": 0.6, "unenhanced_sommerfeld_coefficient_mJ_per_K2_per_mol_of_atoms": 1.41, "density_g_per_cm3": 6.15, "volume_Å3_per_atom": 14.72, "magnetic_order": "antiferromagnetic", "kind_of_order_is_decided_in_this_method": true, "net_moment_μB_per_formula_unit": 0.0, "dimensions_of_bonding": 3, "is_polar": false, "nearest_neighbours_Å": {"Si–Si": 2.29, "V–Si": 2.47, "V–As": 2.55}, "neighbours": {"V": "2 Si at 2.47 Å, 4 As (1 at 2.55, 1 at 2.60 and 2 at 2.70 Å) and 7 V at 2.70 to 3.10 Å", "Si": "2 Si at 2.29 Å and 8 V at 2.47 Å", "As": "8 V (2 at 2.55, 2 at 2.60 and 4 at 2.70 Å)"}, "lowest_mixture_of_other_formulas": [{"formula": "V5Si3", "space_group": "I4/mcm", "share_of_atoms": 0.381, "formation_energy_eV_per_atom": -0.622, "structure_is_from": "the Materials Project"}, {"formula": "V4As3", "space_group": "C2/m", "share_of_atoms": 0.333, "formation_energy_eV_per_atom": -0.629, "structure_is_from": "the Materials Project"}, {"formula": "VAs", "space_group": "Cmcm", "share_of_atoms": 0.286, "formation_energy_eV_per_atom": -0.658, "structure_is_from": "the Materials Project"}], "energy_above_that_mixture_meV_per_atom": 45}, "notes_on_the_results": {"notes": ["Through its 4 As, V shares a face with 1 V, edges with 6 V, and corners with 13 V (V–As–V 74 to 161°). That count leaves out Si.", "The relaxed crystal is itself among the listed phases, one built by analogy with a form of V₄SiSb₂."]}, "run_times": {"relaxation_and_ground_state": ["The learned potential PET-OMat, first guess at the structure, which DFT may not use (14 atoms): 13 s on 4 vCPUs (AMD EPYC).", "r²SCAN single point, 4 runs (14 atoms): from 10 s (45 k-points, spin-polarised) to 29 s (648 k-points) on 4 vCPUs, summing to 72 s.", "r²SCAN single point, 33 runs (spin-polarised): from 8 s to 43 s (both of those: 14 atoms, 320 k-points, light settings) on 16 vCPUs, summing to 13 min.", "r²SCAN relaxation, 3 runs (14 atoms, 180 k-points): from 7 s (6 steps) to 14 s (spin-polarised, 6 steps) on 16 vCPUs (AMD EPYC), summing to 29 s.", "r²SCAN single point with band energies (14 atoms, 648 k-points, bands at 166 k-points, spin-polarised): 30 s on 16 vCPUs (AMD EPYC).", "Together these used 3.7 vCPU-hours."]}}